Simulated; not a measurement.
{"formula": "CaCd3Br8", "space_group": "R-3m", "property": "electric field gradients and quadrupole couplings", "method": {"name": "r²SCAN+rVV10", "program": "dft", "known_error": "In our tests on 74 crystals, 83 quadrupole couplings of various elements lay typically 10% from the measured ones, and within 25% four times in five, though small ones can be far off."}, "notes": ["The gradients are for atoms at rest. Vzz is the tensor's principal value of largest size. A coupling is the size of eQVzz/h, for the isotope's tabulated quadrupole moment Q (Stone, IAEA, INDC(NDS)-0833, 2021). A site's number counts its element's sites in the structure's order.", "The remaining notes are on the crystal's structure and ground state.", "The gap of a halide in r²SCAN+rVV10 is typically 25 to 35% too narrow, by our tests."], "values": {"sites": {"Ca": {"Vzz_1e21_V_per_m2": 0.48, "asymmetry": 0.0, "isotope": "43Ca", "quadrupole_coupling_size_MHz": 0.47, "highest_NQR_line_MHz": 0.101}, "Cd": {"Vzz_1e21_V_per_m2": 1.24, "asymmetry": 0.61}, "Br1": {"Vzz_1e21_V_per_m2": -5.65, "asymmetry": 0.0, "Vzz_axis": "along c", "isotope": "79Br", "quadrupole_coupling_size_MHz": 42.2, "highest_NQR_line_MHz": 21.1}, "Br2": {"Vzz_1e21_V_per_m2": -9.87, "asymmetry": 0.61, "Vzz_axis": "towards a neighbouring Ca", "isotope": "79Br", "quadrupole_coupling_size_MHz": 73.7, "highest_NQR_line_MHz": 39.0}}}, "structure": {"cell": {"a": 8.065, "c": 18.927}, "sites": [["Ca", "3a", 0, 0, 0], ["Cd", "9e", 0.5, 0, 0], ["Br", "6c", 0, 0, 0.2512], ["Br", "18h", 0.1617, 0.8383, 0.5832]], "relaxed_in": "r²SCAN+rVV10", "starting_structure": "a calculated one from the Alexandria database"}, "ground_state": {"method": "r²SCAN+rVV10", "program": "dft", "energy_above_hull_meV_per_atom": 9, "magnetic_order": "none"}, "notes_on_the_results": {"notes": ["By Löwdin's projections, Br1's p orbital along the axis of Vzz holds 1.89 electrons, and the two across it 1.86 each on average; Br2's p orbital along the axis of Vzz holds 1.88 electrons, and the two across it 1.84 each on average. These counts move charge from anions to cations, so they compare only between sites with like neighbours, and to about 0.03 electron. In our tests an imbalance of under 0.2 electron followed the gradient poorly."]}, "run_times": {"this_property": ["r²SCAN+rVV10 single point with electric field gradients (12 atoms, 5×5×5 k-mesh): 35 s on 4 vCPUs (Intel Xeon).", "r²SCAN+rVV10 single point (12 atoms, 5×5×5 k-mesh): 26 s on 4 vCPUs (Intel Xeon).", "Together these used 4.1 vCPU-minutes."]}}